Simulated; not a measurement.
{"formula": "Th3Al2C2", "space_group": "I4/mmm", "property": "electric field gradients and quadrupole couplings", "method": {"name": "r²SCAN", "program": "dft", "known_error": "In our tests on 74 crystals, 83 quadrupole couplings of various elements lay typically 10% from the measured ones, and within 25% four times in five, though small ones can be far off."}, "notes": ["The gradients are for atoms at rest. Vzz is the tensor's principal value of largest size. A coupling is the size of eQVzz/h, for the isotope's tabulated quadrupole moment Q (Stone, IAEA, INDC(NDS)-0833, 2021). A site's number counts its element's sites in the structure's order.", "Spin–orbit coupling is left out, which can move the gradients at and beside Th. In our tests it moved some heavy elements' by next to nothing, and Bi's in Bi₂Se₃ by over half.", "We haven't compared a gradient at Th1 and Th2 with measurement, so the known error doesn't cover it."], "caution": "Some of these results are doubtful; see the notes after them.", "values": {"sites": {"Th1": {"Vzz_1e21_V_per_m2": -5.24, "asymmetry": 0.0, "isotope": "229Th", "quadrupole_coupling_size_MHz": 394, "highest_NQR_line_MHz": 118}, "Th2": {"Vzz_1e21_V_per_m2": 37.8, "asymmetry": 0.0, "isotope": "229Th", "quadrupole_coupling_size_MHz": 2843, "highest_NQR_line_MHz": 853}, "Al": {"Vzz_1e21_V_per_m2": -3.28, "asymmetry": 0.0, "Vzz_axis": "along c (towards a neighbouring C)", "isotope": "27Al", "quadrupole_coupling_size_MHz": 11.6, "highest_NQR_line_MHz": 3.49}, "C": {"Vzz_1e21_V_per_m2": 0.71, "asymmetry": 0.0}}}, "structure": {"cell": {"a": 3.768, "c": 20.786}, "sites": [["Th", "2a", 0, 0, 0], ["Th", "4e", 0, 0, 0.187], ["Al", "4e", 0, 0, 0.4047], ["C", "4e", 0, 0, 0.3059]], "relaxed_in": "r²SCAN", "starting_structure": "a calculated one, made by putting other elements into a structure from the Materials Project or the Crystallography Open Database and relaxing it with the learned potential PET-OMat"}, "ground_state": {"method": "r²SCAN", "program": "dft", "energy_above_hull_meV_per_atom": 5, "magnetic_order": "none"}, "notes_on_the_results": {"notes": ["By Löwdin's projections, Al's p orbital along the axis of Vzz holds 0.69 electrons, and the two across it 0.69 each on average. These counts move charge from anions to cations, so they compare only between sites with like neighbours, and to about 0.03 electron. In our tests an imbalance of under 0.2 electron followed the gradient poorly.", "At Th1, Th2 and C, a coarser mesh of k-points may change the gradient by up to a quarter, or by 0.04 × 10²¹ V/m² where it is small."]}, "run_times": {"this_property": ["r²SCAN single point with electric field gradients (7 atoms, 3,125 k-points): 13 s on 16 vCPUs (Intel Xeon).", "r²SCAN single point with electric field gradients (7 atoms, 1,323 k-points): 29 s on 4 vCPUs (Intel Xeon).", "r²SCAN single point (7 atoms, 675 k-points): 18 s on 4 vCPUs (Intel Xeon).", "Together these used 6.6 vCPU-minutes."]}}